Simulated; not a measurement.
{"kind": "the pinning of a ferroelectric domain wall by a point defect", "material": "HfO₂", "phase": "the polar orthorhombic phase (Pca2₁), with its long axis a, its polar and spacer layers of oxygen stacked along b, and its polar axis c. Its non-polar parent is taken as the cubic fluorite", "condition": "on its own relaxed lattice", "wall": "180° wall on (010), with the tetragonal pattern kept and the polar layers in register", "domains": "B is A under the operation (−a,b,−c) about a cation's site of the cubic fluorite. The tetragonal pattern is the oxygen columns' alternating shift along a.", "route": "As the wall moves, each oxygen stays within its own tetrahedron of cations.", "defect": "Gd in place of Hf paired with a vacancy of O, with a charge of +1", "site": "at (0, 0, 0) and (0.25, −0.25, −0.25) of the non-polar parent's cell. The oxygen's site has 3 cation neighbours in A and 3 in B", "method": "Plane-wave PAW DFT at 0 K, with no applied field and no zero-point energy, in our DFT code, whose builds are named with the runs below. The main method is r²SCAN+rVV10, on whose forces the structures were relaxed. The periodic cell has 216 sites and two walls, and is 45 Å long. Its vectors are held at the clean cell's, midway through a step. The defect repeats every 7.3 Å along the wall, one to 53 Å², and every energy is for that area. A uniform background balances its charge, with no correction. Its images make a charged sheet, whose field can attract a wall that is more polarisable than a domain. One wall was put at 4 places, 5.0 Å apart. At each, the defect began on its own site, wherever the switching had carried that, and its diffusion wasn't searched. Deep in a domain the defect lies 13.2 Å or more from either wall. Each time DFT relaxed it, the learned potential PET-MAD then relaxed 11 shaken copies, and DFT tried the lowest other forms that it found, and those from the wall's other places, if any. PET-MAD also relaxed up to 22 starts each time with one nearby oxygen moved by about 1 Å. DFT tried up to three low forms from those, and any like forms from the other places, short of a hop, which lowered none of the structures. Switching carries one part of the defect along, and a wall that leaves it behind wasn't calculated. A wall's stated distance leaves out any slide or lean of under a fifth of a step. At its lowest place, the host's moves and any empty site count from a clean cell whose wall lies only about there, which can shift them by 0.1 Å or more. A climbing elastic band joins each place to the next. It began on the clean wall's path, and on another too where PET-MAD found a lower one from other orders of the moving rows. The values in r²SCAN, PBEsol, LDA and HSE06 are single points on the main method's structures, stretched to each one's own lattice, which tend to agree better than separate relaxations would. At this wall the LDA can favour the form halfway through a step, where it usually has no point. So its barriers, which count from a band's ends, can lie far under its highest climbs, as they did by 21 to 69% in three alloys that are rich in Zr. Our DFT code's energies are on a shifted 2×2×1 k-mesh, at a cutoff of 540 eV (510 in HSE06). Its search for lower electronic states was on for each of those points, which were closed shells, without spin. Gd's 4f shell is held in the core, as in a 3+ ion.", "numerical_checks": "For 55 cases in AlN, GaN and ZnO, a cell of 1.5 or 2 times the area, with longer columns, changed 54 bindings by 0.012 eV on average (7% of their mean size, and 0.15 eV at most, though some under 0.04 eV rose by half or more), and one by 0.22 eV, or 46% (GaN's N vacancy with a charge of +3, which took another form in the wider cell). But the barrier through the defect, less the clean wall's, fell in 46 of the 47 that have one, on average by about 100% of its mean size, and in nine enough to change its sign. For three defects in PbTiO₃, at 2.25 times the area, those two changes were 27% and 87%. For six at HfO₂'s Pbca wall, at twice the area, they were 7% and 104%, and for a charged vacancy the second changed sign. At another of HfO₂'s (010) walls three bindings fell by 8 to 38%, most for a charged vacancy that had held the wall partway through a step. So barriers, and such bindings, hold only for the cell that is named. Other walls of fluorites, and the niobates, hadn't been compared so. In 16 cases VASP's bindings on the same structures differed by 4% on average. Three times as many shaken copies changed none of 15 defects in AlN, HfO₂ and PbTiO₃ by over 1 meV, but shakes can miss a lower form altogether. Only fluorites can have had such starts, and the method says if they did. ", "lab_check": "No measured wall energy, barrier or binding energy was found for HfO₂ or ZrO₂, so these values are unchecked. Of the first twelve 180° walls calculated in Hf₀.₅Zr₀.₅O₂, the main method's lowest is the one that is locally Pbca, which is the one that has been imaged (PMC8814215). That is a weak test, since earlier calculations agree. A preprint's line scans find more La at two of HfO₂'s walls than in the domains (arXiv:2603.15041), and our mark, set beforehand, was that La paired with a vacancy binds by over 0.05 eV at more than half of the walls. It does so at four of the six that were calculated, one of them by only 0.07 eV, and the other two give no binding, since the vacancy hops. That too is weak, as it tests only a sign, and our rule for telling a hop was settled after those runs.", "doubts": ["Some of these results are doubtful; see the notes after them."], "frame": "The wall lies in the xy plane, with the domain A above it and B below, and a step moves it upwards, so that B grows. From the non-polar parent, A's cations are shifted against its anions towards +x, and B's towards −x, and at a 90° wall both towards +z as well. A row is a line of atoms along x.", "energy_deep_in_B_less_that_deep_in_A_eV": {"r²SCAN+rVV10": -0.177, "r²SCAN": -0.167, "PBEsol": -0.151, "LDA": -0.155, "HSE06": -0.127}, "clean_wall's_barrier_eV": {"r²SCAN+rVV10": 0.264, "r²SCAN": 0.282, "PBEsol": 0.234, "LDA": 0.191, "HSE06": 0.254}, "as_the_wall_passes": {"states": ["defect deep in A", "wall 8.2 Å below the pair's middle", "top of band 1", "wall 1.9 Å below the pair's middle, after a hop", "top of band 2", "wall 6.9 Å above the pair's middle", "defect deep in B"], "energies_eV": {"r²SCAN+rVV10": [0.0, -0.024, 0.07, -1.998, -0.108, -0.197, -0.177], "r²SCAN": [0.0, -0.019, 0.075, -1.849, -0.091, -0.184, -0.167], "PBEsol": [0.0, -0.018, 0.085, -1.831, -0.078, -0.167, -0.151], "LDA": [0.0, -0.024, 0.083, -2.033, -0.103, -0.175, -0.155], "HSE06": [0.0, -0.023, 0.062, -1.826, -0.084, -0.147, -0.127]}}, "in_r²SCAN+rVV10": {"clean_wall_energy_mJ_per_m2": 420, "single_domain": {"lattice_Å": {"a": 5.231, "b": 5.018, "c": 5.043}, "change_of_polarisation_as_the_wall_passes_by_Berry_phases_µC_per_cm2": 108.0}, "deep_in_A": {"Gd in place of Hf": {"distances_to_the_nearest_counter_ions_Å": [2.2, 2.23, 2.24, 2.29, 2.31, 2.31, 2.67, 3.56], "Bader_charge": 2.2}, "a vacancy of O": {"distances_of_the_nearest_counter_ions_from_the_empty_site_Å": [2.12, 2.26, 2.41, 3.28]}, "from_the_first_part_to_the_second_Å": [-1.81, 0.59, -0.93], "furthest_move_of_a_host_atom": "O, by 0.53 Å"}, "deep_in_B": {"Gd in place of Hf": {"distances_to_the_nearest_counter_ions_Å": [2.2, 2.25, 2.28, 2.3, 2.3, 2.31, 2.87, 3.49], "Bader_charge": 2.17}, "a vacancy of O": {"distances_of_the_nearest_counter_ions_from_the_empty_site_Å": [2.04, 2.31, 2.33, 3.26]}, "from_the_first_part_to_the_second_Å": [-0.77, 0.82, -1.7], "furthest_move_of_a_host_atom": "O, by 0.36 Å"}, "at_the_lowest_of_the_wall's_places": {"note": "The defect has left its named site here."}}, "from_the_last_filled_level_to_the_first_empty_one_on_the_k-mesh_deep_in_A_deep_in_B_and_at_the_lowest_place_eV": {"about": "The charged sheet bends the bands across this cell, which can narrow these by 1 eV or more, and in a squat cell its images can widen them. So they're neither the crystal's gap nor a lone defect's level.", "r²SCAN+rVV10": [3.39, 3.02, 4.01], "HSE06": [4.41, 4.03, 5.08], "with_the_walls_and_no_defect": {"r²SCAN+rVV10": 4.94, "HSE06": 6.09}}, "structure_in_r²SCAN+rVV10": {"about": "The atoms within 3.9 Å of the first-named part of the defect at the lowest of the wall's places, in Å from it. It has hopped there, and a vacancy's centre is still its old site.", "atoms": ["Gd 0.000 0.000 0.000", "O -1.378 -1.275 1.243", "O 1.314 1.219 1.445", "O 1.190 -1.583 1.298", "O -1.317 1.384 1.426", "O 1.755 -1.164 -1.152", "O 1.255 1.579 -1.320", "O -1.421 1.398 -1.360", "O -1.404 -1.583 -1.285", "Hf 2.382 0.101 -2.562", "Hf 2.457 -0.224 2.486", "Hf 2.565 2.461 0.147", "Hf -0.121 -2.507 2.576", "Hf -2.575 -0.186 2.521", "Hf -2.636 2.470 0.156", "O 0.672 -0.723 3.504", "Hf -0.018 2.485 -2.670", "Hf -0.037 2.690 2.469", "Hf 2.407 -2.761 0.156", "Hf -2.714 0.004 -2.519", "Hf -2.478 -2.770 0.147", "Hf -0.170 -2.718 -2.551"]}, "notes_on_the_results": {"doubts": ["In 1 of the 7 states, which are marked below, an atom has entered the vacancy's cage of counter-ions or gone over halfway to its site, or lies over 1.8 Å off the clean wall's path. Their energies include that hop, so no binding, barrier or difference between the domains is given that would rest on them.", "Deep in A the search also found a form that is 0.43 eV lower in r²SCAN+rVV10. It isn't counted, since an atom had hopped or too much of the host had moved, so the form that is counted is only metastable.", "At 1 of its places the flat wall was no minimum, and all or part of it moved with no barrier."]}, "run_times": ["r²SCAN+rVV10 relaxation of the unit cell in our DFT code, with starts or steps proposed by the learned potential PET-MAD, and its Berry phases (12 atoms): 73 s on 8 vCPUs (AMD EPYC).", "r²SCAN+rVV10 relaxations and elastic bands of a clean wall in our DFT code, with starts or steps proposed by the learned potential PET-MAD (108 atoms): 2,751 s on 8 vCPUs (AMD EPYC).", "r²SCAN+rVV10 single points in our DFT code, with a search for lower electronic states (108 atoms): 905 s on 8 vCPUs (AMD EPYC).", "r²SCAN+rVV10 relaxations and elastic bands of the clean wall in the defect's cell, in our DFT code, with starts or steps proposed by the learned potential PET-MAD (216 atoms): 2,625 s on 32 vCPUs (AMD EPYC).", "r²SCAN+rVV10 relaxations of the defect with the wall at one place, in our DFT code, with starts or steps proposed by the learned potential PET-MAD, 6 runs (215 atoms): 508 to 2,860 s each on 16 vCPUs (AMD EPYC, Intel Xeon).", "r²SCAN+rVV10 relaxations in our DFT code, where the defect's forms at the wall's places differed, from each other's (215 atoms): 1,636 s on 16 vCPUs (AMD EPYC).", "a search by the learned potential PET-MAD for forms of the defect with one anion moved far, and r²SCAN+rVV10 relaxations in our DFT code of any low ones, 6 runs (215 atoms): 267 to 964 s each on 16 vCPUs (AMD EPYC, Intel Xeon).", "r²SCAN+rVV10 elastic bands of one step of the wall, in our DFT code, with starts or steps proposed by the learned potential PET-MAD, 2 runs (215 atoms): 2,498 to 6,383 s each on 16 vCPUs (AMD EPYC).", "r²SCAN+rVV10 single points in our DFT code, with a search for lower electronic states, 2 runs (215 to 216 atoms): 1,195 to 2,221 s each on 16 vCPUs (AMD EPYC).", "r²SCAN relaxation of the unit cell in our DFT code, with starts or steps proposed by the learned potential PET-MAD, and its Berry phases (12 atoms): 61 s on 8 vCPUs (AMD EPYC).", "r²SCAN single points in our DFT code, with a search for lower electronic states, 2 runs (215 to 216 atoms): 1,281 to 2,677 s each on 16 vCPUs (AMD EPYC, Intel Xeon).", "PBEsol relaxation of the unit cell in our DFT code, with starts or steps proposed by the learned potential PET-MAD, and its Berry phases (12 atoms): 63 s on 8 vCPUs (AMD EPYC).", "PBEsol single points in our DFT code, with a search for lower electronic states, 2 runs (215 to 216 atoms): 302 to 4,091 s each on 16 vCPUs (AMD EPYC, Intel Xeon).", "LDA relaxation of the unit cell in our DFT code, with starts or steps proposed by the learned potential PET-MAD, and its Berry phases (12 atoms): 55 s on 8 vCPUs (AMD EPYC).", "LDA single points in our DFT code, with a search for lower electronic states, 2 runs (215 to 216 atoms): 310 to 2,757 s each on 16 vCPUs (AMD EPYC, Intel Xeon).", "HSE06 relaxation of the unit cell in our DFT code, with starts or steps proposed by the learned potential PET-MAD (12 atoms): 63 s on 8 vCPUs (AMD EPYC).", "HSE06 single points in our DFT code, with a search for lower electronic states (216 atoms): 168 s on one H200.", "HSE06 single points in our DFT code, with a search for lower electronic states (215 atoms): 258 s on one H100."]}